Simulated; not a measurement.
{"series": "on α-cristobalite SiO₂(101) with 4.9 single silanols per nm²: first SnCl₄ binds at O–H and loses Cl as HCl; then H₂O replaces the grafted group's Cl with OH, releasing HCl (three times); and in this step MCl₄ binds at the grafted group's O–H and loses Cl as HCl", "what_changes": "the central atom M", "about": "These values are gathered from the members' own records, and the series may have further members that aren't given here. A pair of members is compared in the methods that have both. The methods disagree on it if two put it in opposite orders, each by more than any stated margin, and it's otherwise too close to tell if one is within that margin. Signs are counted likewise. A percentage is null where the mean size is within the margin. Agreement between methods doesn't show that they're right.", "quantities": [{"quantity": "the barrier from the lowest earlier minimum on the surface to the saddle, in eV", "methods_and_checks": [{"for": ["Si", "Ti"], "about": "Plane-wave PAW DFT on slabs in VASP 6.6.1, with no zero-point terms. A learned potential proposed the structures, r²SCAN+rVV10 converged them, and any other method is a single point on those. This sort of step missed our check against measurements. Against 4 measured apparent activation energies, of silanes with silica's OH and of water with Al–CH₃, with zero-point terms added, r²SCAN+rVV10 was off by 0.27 eV on average (31% of their mean size), and too low in 2. On the same structures the error was 0.26 eV (30%) in HSE06-D3(BJ), 0.28 eV (33%) in rev-vdW-DF2, 0.48 eV (56%) in RPBE. Of 5 differences over 0.3 eV between those cases, r²SCAN+rVV10 had the right sign in 3, and was off by 0.45 eV (55%) on average. One reference was measured in supercritical CO₂, and one is our slope through two measured rates. No barrier of a metal precursor, or on a nitride, was checked. As a rough test of energies, one molecule's ligand exchanges in r²SCAN+rVV10 released this share of a whole cycle's measured heat, which includes the film's condensation: 72% for Al₂O₃. These checks, and any counts of repeated searches, are from calculations in our DFT code, another code. On our DFT code's structures for 81 cases, VASP's barriers and energies differed from that code's by a mean 0.016 eV in r²SCAN+rVV10 (1.4% of their mean size), by 0.009 eV or less in HSE06-D3(BJ) and RPBE (under 1%), and by 0.031 eV in rev-vdW-DF2 (3%). In the 38 quickest of 64 cases that were repeated whole, r²SCAN+rVV10's values differed by a median 0.013 eV (1%). But three of those searches ended with another path or site, and had values up to fourfold, or 1.5 eV, apart. RPBE has no dispersion term, so can put a state that dispersion binds, as it does a large adsorbed molecule, far too high. The methods' agreement is therefore also counted without it."}, {"for": ["Zr"], "about": "Plane-wave PAW DFT on slabs in VASP 6.6.1, with no zero-point terms. A learned potential proposed the structures, r²SCAN+rVV10 converged them, and any other method is a single point on those. This sort of step missed our check against measurements. Against 4 measured apparent activation energies, of silanes with silica's OH and of water with Al–CH₃, with zero-point terms added, r²SCAN+rVV10 was off by 0.27 eV on average (31% of their mean size), and too low in 2. On the same structures the error was 0.26 eV (30%) in HSE06-D3(BJ), 0.28 eV (33%) in rev-vdW-DF2, 0.48 eV (56%) in RPBE. Of 5 differences over 0.3 eV between those cases, r²SCAN+rVV10 had the right sign in 3, and was off by 0.45 eV (55%) on average. One reference was measured in supercritical CO₂, and one is our slope through two measured rates. No barrier of a metal precursor, or on a nitride, was checked. As a rough test of energies, one molecule's ligand exchanges in r²SCAN+rVV10 released this share of a whole cycle's measured heat, which includes the film's condensation: 72% for Al₂O₃. These checks, and any counts of repeated searches, are from calculations in our DFT code, another code. On our DFT code's structures for 81 cases, VASP's barriers and energies differed from that code's by a mean 0.016 eV in r²SCAN+rVV10 (1.4% of their mean size), by 0.009 eV or less in HSE06-D3(BJ) and RPBE (under 1%), and by 0.031 eV in rev-vdW-DF2 (3%). In the 38 quickest of 64 cases that were repeated whole, r²SCAN+rVV10's values differed by a median 0.013 eV (1%). But three of those searches ended with another path or site, and had values up to fourfold, or 1.5 eV, apart. RPBE has no dispersion term, so can put a state that dispersion binds, as it does a large adsorbed molecule, far too high. The methods' agreement is therefore also counted without it. A value “on a cluster” is a hybrid's on the slab, corrected to the named method on a cluster that is cut from it, and so isn't independent of that hybrid's."}], "members": [{"member": "Si", "note": "Its own record lists a doubt. It counts from a metastable hydroxide, unlike some other steps on grafted hydroxides, so a difference from those can be that of their forms.", "r²SCAN+rVV10": 0.42, "HSE06-D3(BJ)": 0.49, "rev-vdW-DF2": 0.44, "RPBE": 0.66}, {"member": "Ti", "note": "Its own record lists a doubt. A deeper minimum, in which a bond had already parted, isn't counted. Its largest rise ends at a product far above its lowest. It counts from a metastable hydroxide, unlike some other steps on grafted hydroxides, so a difference from those can be that of their forms. In such a lowest product the bridging O usually keeps an H, and the graft can gain a further bond to the surface, which the value includes.", "r²SCAN+rVV10": 0.68, "HSE06-D3(BJ)": 0.56, "rev-vdW-DF2": 0.58, "RPBE": 0.7}, {"member": "Zr", "note": "Its own record lists a doubt. Its largest rise ends at a product far above its lowest. It counts from a metastable hydroxide, unlike some other steps on grafted hydroxides, so a difference from those can be that of their forms. In such a lowest product the bridging O usually keeps an H, and the graft can gain a further bond to the surface, which the value includes.", "r²SCAN+rVV10": 1.05, "HSE06-D3(BJ)": 1.06, "rev-vdW-DF2": 0.97, "RPBE": 1.01, "ωB97M-V on a cluster": 1.02}], "agreement": {"margin": 0.03, "all methods but RPBE and ωB97M-V on a cluster": {"on_each_member's_sign": {"agree": 3, "disagree": 0}, "on_each_pair's_order": {"agree": 3, "disagree": 0}}, "all methods": {"on_each_member's_sign": {"agree": 3, "disagree": 0}, "on_each_pair's_order": {"agree": 3, "disagree": 0}}, "HSE06-D3(BJ) against r²SCAN+rVV10": {"on_each_member's_sign": {"agree": 3, "disagree": 0}, "on_each_pair's_order": {"agree": 3, "disagree": 0}, "mean_difference": -0.0133, "mean_absolute_difference_as_percent_of_the_mean_size": 9.3, "mean_absolute_difference_in_changes_between_members_as_percent_of_their_mean_size": 30.2}, "rev-vdW-DF2 against r²SCAN+rVV10": {"on_each_member's_sign": {"agree": 3, "disagree": 0}, "on_each_pair's_order": {"agree": 3, "disagree": 0}, "mean_difference": -0.0533, "mean_absolute_difference_as_percent_of_the_mean_size": 9.3, "mean_absolute_difference_in_changes_between_members_as_percent_of_their_mean_size": 19.0}, "RPBE against r²SCAN+rVV10": {"on_each_member's_sign": {"agree": 3, "disagree": 0}, "on_each_pair's_order": {"agree": 3, "disagree": 0}, "mean_difference": 0.0733, "mean_absolute_difference_as_percent_of_the_mean_size": 14.0, "mean_absolute_difference_in_changes_between_members_as_percent_of_their_mean_size": 44.4}}}, {"quantity": "the largest rise on the whole way from the reactants to the products, any desorption included, in eV", "methods_and_checks": [{"for": ["Si", "Ti"], "about": "Plane-wave PAW DFT on slabs in VASP 6.6.1, with no zero-point terms. A learned potential proposed the structures, r²SCAN+rVV10 converged them, and any other method is a single point on those. This sort of step missed our check against measurements. Against 4 measured apparent activation energies, of silanes with silica's OH and of water with Al–CH₃, with zero-point terms added, r²SCAN+rVV10 was off by 0.27 eV on average (31% of their mean size), and too low in 2. On the same structures the error was 0.26 eV (30%) in HSE06-D3(BJ), 0.28 eV (33%) in rev-vdW-DF2, 0.48 eV (56%) in RPBE. Of 5 differences over 0.3 eV between those cases, r²SCAN+rVV10 had the right sign in 3, and was off by 0.45 eV (55%) on average. One reference was measured in supercritical CO₂, and one is our slope through two measured rates. No barrier of a metal precursor, or on a nitride, was checked. As a rough test of energies, one molecule's ligand exchanges in r²SCAN+rVV10 released this share of a whole cycle's measured heat, which includes the film's condensation: 72% for Al₂O₃. These checks, and any counts of repeated searches, are from calculations in our DFT code, another code. On our DFT code's structures for 81 cases, VASP's barriers and energies differed from that code's by a mean 0.016 eV in r²SCAN+rVV10 (1.4% of their mean size), by 0.009 eV or less in HSE06-D3(BJ) and RPBE (under 1%), and by 0.031 eV in rev-vdW-DF2 (3%). In the 38 quickest of 64 cases that were repeated whole, r²SCAN+rVV10's values differed by a median 0.013 eV (1%). But three of those searches ended with another path or site, and had values up to fourfold, or 1.5 eV, apart. RPBE has no dispersion term, so can put a state that dispersion binds, as it does a large adsorbed molecule, far too high. The methods' agreement is therefore also counted without it."}, {"for": ["Zr"], "about": "Plane-wave PAW DFT on slabs in VASP 6.6.1, with no zero-point terms. A learned potential proposed the structures, r²SCAN+rVV10 converged them, and any other method is a single point on those. This sort of step missed our check against measurements. Against 4 measured apparent activation energies, of silanes with silica's OH and of water with Al–CH₃, with zero-point terms added, r²SCAN+rVV10 was off by 0.27 eV on average (31% of their mean size), and too low in 2. On the same structures the error was 0.26 eV (30%) in HSE06-D3(BJ), 0.28 eV (33%) in rev-vdW-DF2, 0.48 eV (56%) in RPBE. Of 5 differences over 0.3 eV between those cases, r²SCAN+rVV10 had the right sign in 3, and was off by 0.45 eV (55%) on average. One reference was measured in supercritical CO₂, and one is our slope through two measured rates. No barrier of a metal precursor, or on a nitride, was checked. As a rough test of energies, one molecule's ligand exchanges in r²SCAN+rVV10 released this share of a whole cycle's measured heat, which includes the film's condensation: 72% for Al₂O₃. These checks, and any counts of repeated searches, are from calculations in our DFT code, another code. On our DFT code's structures for 81 cases, VASP's barriers and energies differed from that code's by a mean 0.016 eV in r²SCAN+rVV10 (1.4% of their mean size), by 0.009 eV or less in HSE06-D3(BJ) and RPBE (under 1%), and by 0.031 eV in rev-vdW-DF2 (3%). In the 38 quickest of 64 cases that were repeated whole, r²SCAN+rVV10's values differed by a median 0.013 eV (1%). But three of those searches ended with another path or site, and had values up to fourfold, or 1.5 eV, apart. RPBE has no dispersion term, so can put a state that dispersion binds, as it does a large adsorbed molecule, far too high. The methods' agreement is therefore also counted without it. A value “on a cluster” is a hybrid's on the slab, corrected to the named method on a cluster that is cut from it, and so isn't independent of that hybrid's."}], "members": [{"member": "Si", "note": "Its own record lists a doubt. It counts from a metastable hydroxide, unlike some other steps on grafted hydroxides, so a difference from those can be that of their forms.", "r²SCAN+rVV10": 0.42, "HSE06-D3(BJ)": 0.49, "rev-vdW-DF2": 0.44, "RPBE": 0.94}, {"member": "Ti", "note": "Its own record lists a doubt. A deeper minimum, in which a bond had already parted, isn't counted. Its largest rise ends at a product far above its lowest. It counts from a metastable hydroxide, unlike some other steps on grafted hydroxides, so a difference from those can be that of their forms. In such a lowest product the bridging O usually keeps an H, and the graft can gain a further bond to the surface, which the value includes.", "r²SCAN+rVV10": 0.97, "HSE06-D3(BJ)": 0.77, "rev-vdW-DF2": 0.83, "RPBE": 0.7}, {"member": "Zr", "note": "Its own record lists a doubt. Its largest rise ends at a product far above its lowest. It counts from a metastable hydroxide, unlike some other steps on grafted hydroxides, so a difference from those can be that of their forms. In such a lowest product the bridging O usually keeps an H, and the graft can gain a further bond to the surface, which the value includes.", "r²SCAN+rVV10": 1.46, "HSE06-D3(BJ)": 1.43, "rev-vdW-DF2": 1.34, "RPBE": 1.01, "ωB97M-V on a cluster": 1.4}], "agreement": {"margin": 0.03, "all methods but RPBE and ωB97M-V on a cluster": {"on_each_member's_sign": {"agree": 3, "disagree": 0}, "on_each_pair's_order": {"agree": 3, "disagree": 0}}, "all methods": {"on_each_member's_sign": {"agree": 3, "disagree": 0}, "on_each_pair's_order": {"agree": 2, "disagree": 1}}, "HSE06-D3(BJ) against r²SCAN+rVV10": {"on_each_member's_sign": {"agree": 3, "disagree": 0}, "on_each_pair's_order": {"agree": 3, "disagree": 0}, "mean_difference": -0.0533, "mean_absolute_difference_as_percent_of_the_mean_size": 10.5, "mean_absolute_difference_in_changes_between_members_as_percent_of_their_mean_size": 26.0}, "rev-vdW-DF2 against r²SCAN+rVV10": {"on_each_member's_sign": {"agree": 3, "disagree": 0}, "on_each_pair's_order": {"agree": 3, "disagree": 0}, "mean_difference": -0.08, "mean_absolute_difference_as_percent_of_the_mean_size": 9.8, "mean_absolute_difference_in_changes_between_members_as_percent_of_their_mean_size": 15.4}, "RPBE against r²SCAN+rVV10": {"on_each_member's_sign": {"agree": 3, "disagree": 0}, "on_each_pair's_order": {"agree": 2, "disagree": 1}, "mean_difference": -0.0667, "mean_absolute_difference_as_percent_of_the_mean_size": 43.5, "mean_absolute_difference_in_changes_between_members_as_percent_of_their_mean_size": 93.3}}}, {"quantity": "the saddle's energy from the gas, in eV", "methods_and_checks": [{"for": ["Si", "Ti"], "about": "Plane-wave PAW DFT on slabs in VASP 6.6.1, with no zero-point terms. A learned potential proposed the structures, r²SCAN+rVV10 converged them, and any other method is a single point on those. This sort of step missed our check against measurements. Against 4 measured apparent activation energies, of silanes with silica's OH and of water with Al–CH₃, with zero-point terms added, r²SCAN+rVV10 was off by 0.27 eV on average (31% of their mean size), and too low in 2. On the same structures the error was 0.26 eV (30%) in HSE06-D3(BJ), 0.28 eV (33%) in rev-vdW-DF2, 0.48 eV (56%) in RPBE. Of 5 differences over 0.3 eV between those cases, r²SCAN+rVV10 had the right sign in 3, and was off by 0.45 eV (55%) on average. One reference was measured in supercritical CO₂, and one is our slope through two measured rates. No barrier of a metal precursor, or on a nitride, was checked. As a rough test of energies, one molecule's ligand exchanges in r²SCAN+rVV10 released this share of a whole cycle's measured heat, which includes the film's condensation: 72% for Al₂O₃. These checks, and any counts of repeated searches, are from calculations in our DFT code, another code. On our DFT code's structures for 81 cases, VASP's barriers and energies differed from that code's by a mean 0.016 eV in r²SCAN+rVV10 (1.4% of their mean size), by 0.009 eV or less in HSE06-D3(BJ) and RPBE (under 1%), and by 0.031 eV in rev-vdW-DF2 (3%). In the 38 quickest of 64 cases that were repeated whole, r²SCAN+rVV10's values differed by a median 0.013 eV (1%). But three of those searches ended with another path or site, and had values up to fourfold, or 1.5 eV, apart. RPBE has no dispersion term, so can put a state that dispersion binds, as it does a large adsorbed molecule, far too high. The methods' agreement is therefore also counted without it."}, {"for": ["Zr"], "about": "Plane-wave PAW DFT on slabs in VASP 6.6.1, with no zero-point terms. A learned potential proposed the structures, r²SCAN+rVV10 converged them, and any other method is a single point on those. This sort of step missed our check against measurements. Against 4 measured apparent activation energies, of silanes with silica's OH and of water with Al–CH₃, with zero-point terms added, r²SCAN+rVV10 was off by 0.27 eV on average (31% of their mean size), and too low in 2. On the same structures the error was 0.26 eV (30%) in HSE06-D3(BJ), 0.28 eV (33%) in rev-vdW-DF2, 0.48 eV (56%) in RPBE. Of 5 differences over 0.3 eV between those cases, r²SCAN+rVV10 had the right sign in 3, and was off by 0.45 eV (55%) on average. One reference was measured in supercritical CO₂, and one is our slope through two measured rates. No barrier of a metal precursor, or on a nitride, was checked. As a rough test of energies, one molecule's ligand exchanges in r²SCAN+rVV10 released this share of a whole cycle's measured heat, which includes the film's condensation: 72% for Al₂O₃. These checks, and any counts of repeated searches, are from calculations in our DFT code, another code. On our DFT code's structures for 81 cases, VASP's barriers and energies differed from that code's by a mean 0.016 eV in r²SCAN+rVV10 (1.4% of their mean size), by 0.009 eV or less in HSE06-D3(BJ) and RPBE (under 1%), and by 0.031 eV in rev-vdW-DF2 (3%). In the 38 quickest of 64 cases that were repeated whole, r²SCAN+rVV10's values differed by a median 0.013 eV (1%). But three of those searches ended with another path or site, and had values up to fourfold, or 1.5 eV, apart. RPBE has no dispersion term, so can put a state that dispersion binds, as it does a large adsorbed molecule, far too high. The methods' agreement is therefore also counted without it. A value “on a cluster” is a hybrid's on the slab, corrected to the named method on a cluster that is cut from it, and so isn't independent of that hybrid's."}], "members": [{"member": "Si", "note": "Its own record lists a doubt. It counts from a metastable hydroxide, unlike some other steps on grafted hydroxides, so a difference from those can be that of their forms.", "r²SCAN+rVV10": -0.11, "HSE06-D3(BJ)": -0.11, "rev-vdW-DF2": -0.05, "RPBE": 0.94}, {"member": "Ti", "note": "Its own record lists a doubt. A deeper minimum, in which a bond had already parted, isn't counted. Its largest rise ends at a product far above its lowest. It counts from a metastable hydroxide, unlike some other steps on grafted hydroxides, so a difference from those can be that of their forms. In such a lowest product the bridging O usually keeps an H, and the graft can gain a further bond to the surface, which the value includes.", "r²SCAN+rVV10": -0.53, "HSE06-D3(BJ)": -0.55, "rev-vdW-DF2": -0.41, "RPBE": 0.47}, {"member": "Zr", "note": "Its own record lists a doubt. Its largest rise ends at a product far above its lowest. It counts from a metastable hydroxide, unlike some other steps on grafted hydroxides, so a difference from those can be that of their forms. In such a lowest product the bridging O usually keeps an H, and the graft can gain a further bond to the surface, which the value includes.", "r²SCAN+rVV10": -0.76, "HSE06-D3(BJ)": -0.79, "rev-vdW-DF2": -0.62, "RPBE": 0.55, "ωB97M-V on a cluster": -0.96}], "agreement": {"margin": 0.03, "all methods but RPBE and ωB97M-V on a cluster": {"on_each_member's_sign": {"agree": 3, "disagree": 0}, "on_each_pair's_order": {"agree": 3, "disagree": 0}}, "all methods": {"on_each_member's_sign": {"agree": 0, "disagree": 3}, "on_each_pair's_order": {"agree": 2, "disagree": 1}}, "HSE06-D3(BJ) against r²SCAN+rVV10": {"on_each_member's_sign": {"agree": 3, "disagree": 0}, "on_each_pair's_order": {"agree": 3, "disagree": 0}, "mean_difference": -0.0167, "mean_absolute_difference_as_percent_of_the_mean_size": 3.6, "mean_absolute_difference_in_changes_between_members_as_percent_of_their_mean_size": 4.6}, "rev-vdW-DF2 against r²SCAN+rVV10": {"on_each_member's_sign": {"agree": 3, "disagree": 0}, "on_each_pair's_order": {"agree": 3, "disagree": 0}, "mean_difference": 0.107, "mean_absolute_difference_as_percent_of_the_mean_size": 22.9, "mean_absolute_difference_in_changes_between_members_as_percent_of_their_mean_size": 12.3}, "RPBE against r²SCAN+rVV10": {"on_each_member's_sign": {"agree": 0, "disagree": 3}, "on_each_pair's_order": {"agree": 2, "disagree": 1}, "mean_difference": 1.12, "mean_absolute_difference_as_percent_of_the_mean_size": 240.0, "mean_absolute_difference_in_changes_between_members_as_percent_of_their_mean_size": 47.7}}}, {"quantity": "the adsorption energy, in eV", "methods_and_checks": [{"for": ["Si", "Ti"], "about": "Plane-wave PAW DFT on slabs in VASP 6.6.1, with no zero-point terms. A learned potential proposed the structures, r²SCAN+rVV10 converged them, and any other method is a single point on those. This sort of step missed our check against measurements. Against 4 measured apparent activation energies, of silanes with silica's OH and of water with Al–CH₃, with zero-point terms added, r²SCAN+rVV10 was off by 0.27 eV on average (31% of their mean size), and too low in 2. On the same structures the error was 0.26 eV (30%) in HSE06-D3(BJ), 0.28 eV (33%) in rev-vdW-DF2, 0.48 eV (56%) in RPBE. Of 5 differences over 0.3 eV between those cases, r²SCAN+rVV10 had the right sign in 3, and was off by 0.45 eV (55%) on average. One reference was measured in supercritical CO₂, and one is our slope through two measured rates. No barrier of a metal precursor, or on a nitride, was checked. As a rough test of energies, one molecule's ligand exchanges in r²SCAN+rVV10 released this share of a whole cycle's measured heat, which includes the film's condensation: 72% for Al₂O₃. These checks, and any counts of repeated searches, are from calculations in our DFT code, another code. On our DFT code's structures for 81 cases, VASP's barriers and energies differed from that code's by a mean 0.016 eV in r²SCAN+rVV10 (1.4% of their mean size), by 0.009 eV or less in HSE06-D3(BJ) and RPBE (under 1%), and by 0.031 eV in rev-vdW-DF2 (3%). In the 38 quickest of 64 cases that were repeated whole, r²SCAN+rVV10's values differed by a median 0.013 eV (1%). But three of those searches ended with another path or site, and had values up to fourfold, or 1.5 eV, apart. RPBE has no dispersion term, so can put a state that dispersion binds, as it does a large adsorbed molecule, far too high. The methods' agreement is therefore also counted without it."}, {"for": ["Zr"], "about": "Plane-wave PAW DFT on slabs in VASP 6.6.1, with no zero-point terms. A learned potential proposed the structures, r²SCAN+rVV10 converged them, and any other method is a single point on those. This sort of step missed our check against measurements. Against 4 measured apparent activation energies, of silanes with silica's OH and of water with Al–CH₃, with zero-point terms added, r²SCAN+rVV10 was off by 0.27 eV on average (31% of their mean size), and too low in 2. On the same structures the error was 0.26 eV (30%) in HSE06-D3(BJ), 0.28 eV (33%) in rev-vdW-DF2, 0.48 eV (56%) in RPBE. Of 5 differences over 0.3 eV between those cases, r²SCAN+rVV10 had the right sign in 3, and was off by 0.45 eV (55%) on average. One reference was measured in supercritical CO₂, and one is our slope through two measured rates. No barrier of a metal precursor, or on a nitride, was checked. As a rough test of energies, one molecule's ligand exchanges in r²SCAN+rVV10 released this share of a whole cycle's measured heat, which includes the film's condensation: 72% for Al₂O₃. These checks, and any counts of repeated searches, are from calculations in our DFT code, another code. On our DFT code's structures for 81 cases, VASP's barriers and energies differed from that code's by a mean 0.016 eV in r²SCAN+rVV10 (1.4% of their mean size), by 0.009 eV or less in HSE06-D3(BJ) and RPBE (under 1%), and by 0.031 eV in rev-vdW-DF2 (3%). In the 38 quickest of 64 cases that were repeated whole, r²SCAN+rVV10's values differed by a median 0.013 eV (1%). But three of those searches ended with another path or site, and had values up to fourfold, or 1.5 eV, apart. RPBE has no dispersion term, so can put a state that dispersion binds, as it does a large adsorbed molecule, far too high. The methods' agreement is therefore also counted without it. A value “on a cluster” is a hybrid's on the slab, corrected to the named method on a cluster that is cut from it, and so isn't independent of that hybrid's."}], "members": [{"member": "Si", "note": "Its own record lists a doubt. It counts from a metastable hydroxide, unlike some other steps on grafted hydroxides, so a difference from those can be that of their forms.", "r²SCAN+rVV10": -0.53, "HSE06-D3(BJ)": -0.6, "rev-vdW-DF2": -0.49, "RPBE": 0.28}, {"member": "Ti", "note": "Its own record lists a doubt. A deeper minimum, in which a bond had already parted, isn't counted. Its largest rise ends at a product far above its lowest. It counts from a metastable hydroxide, unlike some other steps on grafted hydroxides, so a difference from those can be that of their forms. In such a lowest product the bridging O usually keeps an H, and the graft can gain a further bond to the surface, which the value includes.", "r²SCAN+rVV10": -1.21, "HSE06-D3(BJ)": -1.12, "rev-vdW-DF2": -0.99, "RPBE": -0.23}, {"member": "Zr", "note": "Its own record lists a doubt. In its adsorbed state a bond of the surface's own has already changed. Its largest rise ends at a product far above its lowest. It counts from a metastable hydroxide, unlike some other steps on grafted hydroxides, so a difference from those can be that of their forms. In such a lowest product the bridging O usually keeps an H, and the graft can gain a further bond to the surface, which the value includes.", "r²SCAN+rVV10": -1.8, "HSE06-D3(BJ)": -1.85, "rev-vdW-DF2": -1.59, "RPBE": -0.46, "ωB97M-V on a cluster": -1.97}], "agreement": {"margin": 0.03, "all methods but RPBE and ωB97M-V on a cluster": {"on_each_member's_sign": {"agree": 3, "disagree": 0}, "on_each_pair's_order": {"agree": 3, "disagree": 0}}, "all methods": {"on_each_member's_sign": {"agree": 2, "disagree": 1}, "on_each_pair's_order": {"agree": 3, "disagree": 0}}, "HSE06-D3(BJ) against r²SCAN+rVV10": {"on_each_member's_sign": {"agree": 3, "disagree": 0}, "on_each_pair's_order": {"agree": 3, "disagree": 0}, "mean_difference": -0.01, "mean_absolute_difference_as_percent_of_the_mean_size": 5.9, "mean_absolute_difference_in_changes_between_members_as_percent_of_their_mean_size": 12.6}, "rev-vdW-DF2 against r²SCAN+rVV10": {"on_each_member's_sign": {"agree": 3, "disagree": 0}, "on_each_pair's_order": {"agree": 3, "disagree": 0}, "mean_difference": 0.157, "mean_absolute_difference_as_percent_of_the_mean_size": 13.3, "mean_absolute_difference_in_changes_between_members_as_percent_of_their_mean_size": 14.2}, "RPBE against r²SCAN+rVV10": {"on_each_member's_sign": {"agree": 2, "disagree": 1}, "on_each_pair's_order": {"agree": 3, "disagree": 0}, "mean_difference": 1.04, "mean_absolute_difference_as_percent_of_the_mean_size": 88.4, "mean_absolute_difference_in_changes_between_members_as_percent_of_their_mean_size": 41.7}}}, {"quantity": "the reaction energy, in eV", "methods_and_checks": [{"for": ["Si", "Ti"], "about": "Plane-wave PAW DFT on slabs in VASP 6.6.1, with no zero-point terms. A learned potential proposed the structures, r²SCAN+rVV10 converged them, and any other method is a single point on those. This sort of step missed our check against measurements. Against 4 measured apparent activation energies, of silanes with silica's OH and of water with Al–CH₃, with zero-point terms added, r²SCAN+rVV10 was off by 0.27 eV on average (31% of their mean size), and too low in 2. On the same structures the error was 0.26 eV (30%) in HSE06-D3(BJ), 0.28 eV (33%) in rev-vdW-DF2, 0.48 eV (56%) in RPBE. Of 5 differences over 0.3 eV between those cases, r²SCAN+rVV10 had the right sign in 3, and was off by 0.45 eV (55%) on average. One reference was measured in supercritical CO₂, and one is our slope through two measured rates. No barrier of a metal precursor, or on a nitride, was checked. As a rough test of energies, one molecule's ligand exchanges in r²SCAN+rVV10 released this share of a whole cycle's measured heat, which includes the film's condensation: 72% for Al₂O₃. These checks, and any counts of repeated searches, are from calculations in our DFT code, another code. On our DFT code's structures for 81 cases, VASP's barriers and energies differed from that code's by a mean 0.016 eV in r²SCAN+rVV10 (1.4% of their mean size), by 0.009 eV or less in HSE06-D3(BJ) and RPBE (under 1%), and by 0.031 eV in rev-vdW-DF2 (3%). In the 38 quickest of 64 cases that were repeated whole, r²SCAN+rVV10's values differed by a median 0.013 eV (1%). But three of those searches ended with another path or site, and had values up to fourfold, or 1.5 eV, apart. RPBE has no dispersion term, so can put a state that dispersion binds, as it does a large adsorbed molecule, far too high. The methods' agreement is therefore also counted without it."}, {"for": ["Zr"], "about": "Plane-wave PAW DFT on slabs in VASP 6.6.1, with no zero-point terms. A learned potential proposed the structures, r²SCAN+rVV10 converged them, and any other method is a single point on those. This sort of step missed our check against measurements. Against 4 measured apparent activation energies, of silanes with silica's OH and of water with Al–CH₃, with zero-point terms added, r²SCAN+rVV10 was off by 0.27 eV on average (31% of their mean size), and too low in 2. On the same structures the error was 0.26 eV (30%) in HSE06-D3(BJ), 0.28 eV (33%) in rev-vdW-DF2, 0.48 eV (56%) in RPBE. Of 5 differences over 0.3 eV between those cases, r²SCAN+rVV10 had the right sign in 3, and was off by 0.45 eV (55%) on average. One reference was measured in supercritical CO₂, and one is our slope through two measured rates. No barrier of a metal precursor, or on a nitride, was checked. As a rough test of energies, one molecule's ligand exchanges in r²SCAN+rVV10 released this share of a whole cycle's measured heat, which includes the film's condensation: 72% for Al₂O₃. These checks, and any counts of repeated searches, are from calculations in our DFT code, another code. On our DFT code's structures for 81 cases, VASP's barriers and energies differed from that code's by a mean 0.016 eV in r²SCAN+rVV10 (1.4% of their mean size), by 0.009 eV or less in HSE06-D3(BJ) and RPBE (under 1%), and by 0.031 eV in rev-vdW-DF2 (3%). In the 38 quickest of 64 cases that were repeated whole, r²SCAN+rVV10's values differed by a median 0.013 eV (1%). But three of those searches ended with another path or site, and had values up to fourfold, or 1.5 eV, apart. RPBE has no dispersion term, so can put a state that dispersion binds, as it does a large adsorbed molecule, far too high. The methods' agreement is therefore also counted without it. A value “on a cluster” is a hybrid's on the slab, corrected to the named method on a cluster that is cut from it, and so isn't independent of that hybrid's."}], "members": [{"member": "Si", "note": "Its own record lists a doubt. In RPBE another of its products lies lower. It counts from a metastable hydroxide, unlike some other steps on grafted hydroxides, so a difference from those can be that of their forms.", "r²SCAN+rVV10": -0.66, "HSE06-D3(BJ)": -0.71, "rev-vdW-DF2": -0.57, "RPBE": -0.02}, {"member": "Ti", "note": "Its own record lists a doubt. A deeper minimum, in which a bond had already parted, isn't counted. Its largest rise ends at a product far above its lowest. It counts from a metastable hydroxide, unlike some other steps on grafted hydroxides, so a difference from those can be that of their forms. In such a lowest product the bridging O usually keeps an H, and the graft can gain a further bond to the surface, which the value includes.", "r²SCAN+rVV10": -0.94, "HSE06-D3(BJ)": -0.98, "rev-vdW-DF2": -0.81, "RPBE": -0.13}, {"member": "Zr", "note": "Its own record lists a doubt. Its largest rise ends at a product far above its lowest. It counts from a metastable hydroxide, unlike some other steps on grafted hydroxides, so a difference from those can be that of their forms. In such a lowest product the bridging O usually keeps an H, and the graft can gain a further bond to the surface, which the value includes.", "r²SCAN+rVV10": -1.25, "HSE06-D3(BJ)": -1.31, "rev-vdW-DF2": -1.11, "RPBE": -0.28}], "agreement": {"margin": 0.03, "all methods but RPBE": {"on_each_member's_sign": {"agree": 3, "disagree": 0}, "on_each_pair's_order": {"agree": 3, "disagree": 0}}, "all methods": {"on_each_member's_sign": {"agree": 2, "disagree": 0, "too_close_to_tell": 1}, "on_each_pair's_order": {"agree": 3, "disagree": 0}}, "HSE06-D3(BJ) against r²SCAN+rVV10": {"on_each_member's_sign": {"agree": 3, "disagree": 0}, "on_each_pair's_order": {"agree": 3, "disagree": 0}, "mean_difference": -0.05, "mean_absolute_difference_as_percent_of_the_mean_size": 5.3, "mean_absolute_difference_in_changes_between_members_as_percent_of_their_mean_size": 3.4}, "rev-vdW-DF2 against r²SCAN+rVV10": {"on_each_member's_sign": {"agree": 3, "disagree": 0}, "on_each_pair's_order": {"agree": 3, "disagree": 0}, "mean_difference": 0.12, "mean_absolute_difference_as_percent_of_the_mean_size": 12.6, "mean_absolute_difference_in_changes_between_members_as_percent_of_their_mean_size": 8.5}, "RPBE against r²SCAN+rVV10": {"on_each_member's_sign": {"agree": 2, "disagree": 0, "too_close_to_tell": 1}, "on_each_pair's_order": {"agree": 3, "disagree": 0}, "mean_difference": 0.807, "mean_absolute_difference_as_percent_of_the_mean_size": 84.9, "mean_absolute_difference_in_changes_between_members_as_percent_of_their_mean_size": 55.9}}}]}